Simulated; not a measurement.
{"formula": "Bi2AlS4I", "space_group": "C2/m", "property": "band gap", "method": {"name": "HSE06, without phonons or spin–orbit coupling, but for the values that name the coupling", "program": "dft", "known_error": "In our tests on 56 compounds of Tl, Pb or Bi, HSE06 without spin–orbit coupling missed the measured gap by 0.5 eV on average, and was usually too wide."}, "notes": ["HSE06's band edges were sought on its k-mesh, at points where the ground state's bands lie at or near their edges, and where its own levels pointed to a narrower gap. So a place that symmetry doesn't fix is usually taken from those bands, and is only rough.", "The change that spin–orbit coupling makes to the gap is from HSE06 made self-consistent with it.", "In our tests on 16 gaps under 4 eV, HSE06 with the coupling was 0.2 eV narrower than measured on average, and it can be 1 eV narrower in an ionic crystal.", "Coordinates of k are in the reciprocal axes of the conventional cell."], "structure": {"cell": {"a": 12.049, "b": 3.821, "c": 9.902, "beta": 116.26}, "sites": [["Bi", "4i", 0.2098, 0, 0.7747], ["Al", "2a", 0, 0, 0], ["S", "4i", 0.1489, 0, 0.2555], ["S", "4i", 0.3904, 0, 0.056], ["I", "2d", 0, 0.5, 0.5]], "relaxed_in": "r²SCAN+rVV10", "starting_structure": "a calculated one, made by putting other elements into a structure from the Materials Project or the Crystallography Open Database and relaxing it with the learned potential PET-OMat"}, "values": {"band_gap_eV": 2.27, "gap_type": "indirect, but nearly direct", "valence_top_at": "zone-boundary point k = (1, 0, −0.5)", "conduction_bottom_at": "near k = (0.09, 0.4, 0.25)", "least_direct_gap_eV": 2.28, "least_direct_gap_at": "zone-boundary point k = (1, 0, 0)", "band_gap_with_spin_orbit_eV": 1.55, "gap_type_with_spin_orbit": "direct, or nearly so", "least_direct_gap_with_spin_orbit_eV": 1.55}, "ground_state": {"method": "r²SCAN+rVV10", "program": "dft", "energy_above_hull_meV_per_atom": 38, "band_gap_eV": 1.86, "band_gap_with_spin_orbit_eV": 1.21, "magnetic_order": "none"}, "run_times": {"this_property": ["HSE06 single point with band energies, 2 runs (8 atoms): 9 s (24 k-points, bands at 2 k-points) and 22 s (54 k-points, bands at 7 k-points) on 16 vCPUs (Intel Xeon).", "HSE06+SOC single point with band energies (8 atoms, 24 k-points, bands at 2 k-points): 90 s on 16 vCPUs (Intel Xeon).", "Together these used 32 vCPU-minutes."]}}